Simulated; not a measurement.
{"formula": "MgRu3Si2", "space_group": "P4/mmm", "property": "electric field gradients and quadrupole couplings", "method": {"name": "r²SCAN", "program": "dft", "known_error": "In our tests on 74 crystals, 83 quadrupole couplings of various elements lay typically 10% from the measured ones, and within 25% four times in five, though small ones can be far off."}, "notes": ["The gradients are for atoms at rest. Vzz is the tensor's principal value of largest size. A coupling is the size of eQVzz/h, for the isotope's tabulated quadrupole moment Q (Stone, IAEA, INDC(NDS)-0833, 2021). A site's number counts its element's sites in the structure's order."], "caution": "Some of these results are doubtful; see the notes after them.", "structure": {"cell": {"a": 2.942, "c": 9.137}, "sites": [["Mg", "1a", 0, 0, 0], ["Ru", "1d", 0.5, 0.5, 0.5], ["Ru", "2h", 0.5, 0.5, 0.1942], ["Si", "2g", 0, 0, 0.3339]], "relaxed_in": "r²SCAN", "starting_structure": "a calculated one from the Alexandria database"}, "values": {"sites": {"Mg": {"Vzz_1e21_V_per_m2": 0.73, "asymmetry": 0.0, "Vzz_axis": "along c (towards a neighbouring Si)", "isotope": "25Mg", "quadrupole_coupling_size_MHz": 3.51, "highest_NQR_line_MHz": 1.05}, "Ru1": {"Vzz_1e21_V_per_m2": -3.15, "asymmetry": 0.0, "isotope": "101Ru", "quadrupole_coupling_size_MHz": 35.1, "highest_NQR_line_MHz": 10.5}, "Ru2": {"Vzz_1e21_V_per_m2": 3.84, "asymmetry": 0.0, "isotope": "101Ru", "quadrupole_coupling_size_MHz": 42.7, "highest_NQR_line_MHz": 12.8}, "Si": {"Vzz_1e21_V_per_m2": -0.16, "asymmetry": 0.0}}}, "ground_state": {"method": "r²SCAN", "program": "dft", "energy_above_hull_meV_per_atom": 33, "magnetic_order": "none"}, "notes_on_the_results": {"notes": ["At Ru1, Ru2 and Si, a coarser mesh of k-points may change the gradient by up to a quarter, or by 0.04 × 10²¹ V/m² where it is small."]}, "run_times": {"this_property": ["r²SCAN single point with electric field gradients (6 atoms, 4,800 k-points): 8 s on 16 vCPUs (AMD EPYC).", "r²SCAN single point with electric field gradients (6 atoms, 2,250 k-points): 16 s on 4 vCPUs (AMD EPYC).", "Together these used 3.2 vCPU-minutes."]}}